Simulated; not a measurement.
{"material": "monolayer α-In₂Se₃ (octahedral In down) on Nb(110)", "family": "contacts to monolayer semiconductors", "design": {"channel": "octa-down-In2Se3", "contact": "Nb", "face": null}, "system": "monolayer α-In₂Se₃ (octahedral In down) on Nb(110)", "channel": "α-In₂Se₃ (octahedral In down)", "contact": "Nb", "contact_structure": "bcc", "contact_face": "(110)", "method": "One unstrained sheet on a slab of the contact, relaxed in r²SCAN+rVV10 by our DFT code, with 0.1 eV of Gaussian smearing, from a structure that the learned potential PET-MAD had chosen and relaxed. The free sheet's HSE06 band edges, with spin–orbit shifts from r²SCAN in VASP, are placed by the electrostatic potential at the sheet's innermost atoms. The values are the cells' weighted mean.", "check_against_measurements": {"summary": "Against published spectra of 18 monolayers on clean conductors (such as those of Bruix et al.), hole barriers were 0.20 eV off (root mean square, and 0.64 at worst), and the change from one channel to another 0.13 eV off, while three monolayer transistors' electron barriers (Xing et al. and Liu et al.) were 0.16 to 0.63 eV under the calculated ones. The change from one contact to another is much less sure: in those spectra it was 0.23 eV off, no better than predicting no change (0.20), and in devices, mostly of thicker flakes that were calculated as one sheet, it was 0.34 eV off against 0.42, a gain that rests on one laboratory's series, with only 5 of 14 large calculated changes measured at half their size or more. One more measured contact gave no result, as its relaxation didn't settle. A later comparison, with one spectrum each of MoSSe, WSSe, PtTe₂, phosphorene, arsenene and PbI₂ (such as that of Sakano et al.), was worse: their hole barriers were 0.38 eV off (0.73 for phosphorene), and a change of channel 0.41 eV, against 0.73 for predicting none. Beyond those, only the dichalcogenides of Mo and W, PtSe₂, InSe and GaSe were compared. The other properties, the metallic compounds and most of the other contacts weren't.", "properties": {"electron barrier": {"bar": "missed, with an error of 0.23 eV in a change of contact in spectra, against 0.20 for predicting no change, though it met the bar in devices and, over all the spectra, for a change of channel", "least_change_taken_as_resolved": "0.45 eV"}, "hole barrier": {"bar": "missed, with an error of 0.23 eV in a change of contact in spectra, against 0.20 for predicting no change, though it met the bar in devices and, over all the spectra, for a change of channel", "least_change_taken_as_resolved": "0.45 eV"}}, "failed": {"a barrier's change between two contacts, against spectra": "an error in a change of 0.23 eV, against a bar of 0.40 and 0.20 for predicting no change, though it beat that against devices"}}, "limits": "This is an ideal, clean and static contact to an undoped sheet, unlike a metal that is evaporated straight onto one. The free sheet's edges are moved rigidly, which leaves out the contact's screening of the gap and the mixing of their states. Barriers read from transistors can be far lower. Only pure Fe, Co and Ni have spin, and no charge density wave is looked for, though a contact's free top layer can relax into one. The sheet can shift one thin slab's work function by up to about 0.3 eV.", "notes": ["its edges are moved with the potential at its middle, so once carriers enter a band that lies on one side, the barriers can be off by about 0.3 eV"], "caution": "Some of these results are doubtful; see the notes after them.", "definitions": "The electron barrier is the sheet's conduction edge less the Fermi level, and the hole barrier the Fermi level less its valence edge. The spacing is between the two facing planes of atoms. The work of separation parts the two without letting either relax.", "free_sheet": {"structure": "α", "lattice_A": [4.028, 4.028], "ionisation_energy_eV": 6.893, "electron_affinity_eV": 5.355}, "values": {"electron_barrier_eV": 0.534, "hole_barrier_eV": 1.003, "work_function_of_slab_underside_eV": 4.699, "vacuum_level_change_on_adding_sheet_eV": 0.04, "rigid_work_of_separation_J_per_m2": 5.863, "spacing_between_outer_planes_A": 1.929}, "cells": [{"contact_thickness": "4 planes", "contact_strains": [0.0318, -0.0324], "area_A2": 84.3, "weight": 0.5, "values": {"electron_barrier_eV": 0.528, "hole_barrier_eV": 1.009, "work_function_of_slab_underside_eV": 4.71, "vacuum_level_change_on_adding_sheet_eV": 0.021, "rigid_work_of_separation_J_per_m2": 5.871, "spacing_between_outer_planes_A": 1.926}, "largest_force_eV_per_A": 0.025, "structure_from_learned_potential": {"cell_A": [[-8.056, 0.0, 0.0], [2.014, -10.465, 0.0], [0.0, 0.0, 31.064]], "symbols": ["Se", "In", "Se", "In", "Se", "Se", "In", "Se", "In", "Se", "Se", "In", "Se", "In", "Se", "Se", "In", "Se", "In", "Se", "Se", "In", "Se", "In", "Se", "Se", "In", "Se", "In", "Se", "Nb", "Nb", "Nb", "Nb", "Nb", "Nb", "Nb", "Nb", "Nb", "Nb", "Nb", "Nb", "Nb", "Nb", "Nb", "Nb", "Nb", "Nb", "Nb", "Nb", "Nb", "Nb", "Nb", "Nb", "Nb", "Nb", "Nb", "Nb", "Nb", "Nb", "Nb", "Nb", "Nb", "Nb", "Nb", "Nb", "Nb", "Nb", "Nb", "Nb", "Nb", "Nb", "Nb", "Nb"], "positions_A": [[-10.408, -7.018, 24.056], [-10.437, -4.732, 22.738], [-10.415, -4.678, 20.204], [-8.487, -6.012, 18.635], [-10.201, -7.626, 15.834], [-12.467, -3.609, 23.983], [-12.491, -1.264, 22.781], [-12.536, -1.362, 20.248], [-10.447, -2.328, 18.552], [-12.607, -3.309, 15.951], [-6.418, -7.059, 24.045], [-6.412, -4.773, 22.723], [-6.402, -4.861, 20.188], [-4.311, -5.958, 18.556], [-6.644, -6.479, 15.875], [-8.409, -3.572, 23.952], [-8.433, -1.217, 22.77], [-8.436, -1.204, 20.235], [-6.53, -2.521, 18.6], [-9.198, -3.984, 15.916], [-10.47, -0.117, 24.029], [-10.445, 2.225, 22.823], [-10.398, 2.157, 20.288], [-8.267, 1.17, 18.666], [-9.865, 0.188, 15.886], [-6.422, -0.101, 24.064], [-6.386, 2.243, 22.87], [-6.272, 2.268, 20.342], [-4.362, 0.971, 18.667], [-6.393, -0.363, 15.952], [-5.488, -1.874, 14.036], [-2.85, -1.041, 13.872], [-0.004, -0.017, 14.029], [-5.681, -4.784, 14.05], [-2.918, -3.81, 14.029], [-0.064, -2.807, 13.893], [-5.802, -7.723, 13.838], [-3.193, -6.548, 13.823], [-0.37, -5.72, 14.097], [-3.256, -9.423, 14.032], [-0.528, -8.576, 14.054], [-6.774, -0.951, 11.625], [-4.028, 0.0, 11.625], [0.732, -9.513, 11.625], [-6.957, -3.805, 11.625], [-4.211, -2.854, 11.625], [-1.465, -1.903, 11.625], [0.915, -6.659, 11.625], [-4.394, -5.708, 11.625], [-1.648, -4.757, 11.625], [-4.577, -8.562, 11.625], [-1.831, -7.611, 11.625], [0.0, 0.0, 9.25], [-3.296, -9.513, 9.25], [-0.549, -8.562, 9.25], [-0.183, -2.854, 9.25], [-5.492, -1.903, 9.25], [-2.746, -0.951, 9.25], [-0.366, -5.708, 9.25], [-5.676, -4.757, 9.25], [-2.929, -3.805, 9.25], [-5.859, -7.611, 9.25], [-3.112, -6.659, 9.25], [0.732, -9.513, 7.0], [-4.577, -8.562, 7.0], [-1.831, -7.611, 7.0], [-1.465, -1.903, 7.0], [-6.774, -0.951, 7.0], [-4.028, 0.0, 7.0], [-1.648, -4.757, 7.0], [-6.957, -3.805, 7.0], [-4.211, -2.854, 7.0], [0.915, -6.659, 7.0], [-4.394, -5.708, 7.0]]}, "structure_after_dft": {"cell_A": [[-8.056, 0.0, 0.0], [2.014, -10.465, 0.0], [0.0, 0.0, 31.064]], "symbols": ["Se", "In", "Se", "In", "Se", "Se", "In", "Se", "In", "Se", "Se", "In", "Se", "In", "Se", "Se", "In", "Se", "In", "Se", "Se", "In", "Se", "In", "Se", "Se", "In", "Se", "In", "Se", "Nb", "Nb", "Nb", "Nb", "Nb", "Nb", "Nb", "Nb", "Nb", "Nb", "Nb", "Nb", "Nb", "Nb", "Nb", "Nb", "Nb", "Nb", "Nb", "Nb", "Nb", "Nb", "Nb", "Nb", "Nb", "Nb", "Nb", "Nb", "Nb", "Nb", "Nb", "Nb", "Nb", "Nb", "Nb", "Nb", "Nb", "Nb", "Nb", "Nb", "Nb", "Nb", "Nb", "Nb"], "positions_A": [[-10.392, -7.026, 24.056], [-10.426, -4.745, 22.73], [-10.434, -4.664, 20.204], [-8.456, -5.953, 18.684], [-10.222, -7.694, 15.817], [-12.442, -3.61, 23.992], [-12.476, -1.277, 22.771], [-12.583, -1.332, 20.246], [-10.506, -2.31, 18.573], [-12.712, -3.414, 15.961], [-6.397, -7.068, 24.045], [-6.382, -4.778, 22.732], [-6.372, -4.821, 20.204], [-4.316, -5.961, 18.527], [-6.783, -6.562, 15.803], [-8.394, -3.576, 23.93], [-8.416, -1.231, 22.732], [-8.479, -1.153, 20.208], [-6.582, -2.495, 18.596], [-9.28, -3.97, 15.895], [-10.453, -0.132, 24.006], [-10.427, 2.219, 22.824], [-10.391, 2.201, 20.296], [-8.26, 1.245, 18.646], [-9.792, 0.132, 15.885], [-6.417, -0.113, 24.042], [-6.368, 2.235, 22.864], [-6.266, 2.282, 20.347], [-4.344, 1.007, 18.688], [-6.344, -0.338, 15.967], [-5.499, -1.888, 14.039], [-2.863, -0.992, 13.877], [0.038, -0.014, 14.009], [-5.755, -4.79, 14.026], [-2.975, -3.797, 14.003], [-0.086, -2.824, 13.906], [-5.78, -7.72, 13.816], [-3.177, -6.547, 13.824], [-0.423, -5.689, 14.013], [-3.21, -9.457, 14.029], [-0.478, -8.577, 14.035], [-6.774, -0.951, 11.604], [-4.028, 0.0, 11.604], [0.732, -9.513, 11.604], [-6.957, -3.805, 11.604], [-4.211, -2.854, 11.604], [-1.465, -1.903, 11.604], [0.915, -6.659, 11.604], [-4.394, -5.708, 11.604], [-1.648, -4.757, 11.604], [-4.577, -8.562, 11.604], [-1.831, -7.611, 11.604], [0.0, 0.0, 9.273], [-3.296, -9.513, 9.273], [-0.549, -8.562, 9.273], [-0.183, -2.854, 9.273], [-5.492, -1.903, 9.273], [-2.746, -0.951, 9.273], [-0.366, -5.708, 9.273], [-5.676, -4.757, 9.273], [-2.929, -3.805, 9.273], [-5.859, -7.611, 9.273], [-3.112, -6.659, 9.273], [0.732, -9.513, 7.028], [-4.577, -8.562, 7.028], [-1.831, -7.611, 7.028], [-1.465, -1.903, 7.028], [-6.774, -0.951, 7.028], [-4.028, 0.0, 7.028], [-1.648, -4.757, 7.028], [-6.957, -3.805, 7.028], [-4.211, -2.854, 7.028], [0.915, -6.659, 7.028], [-4.394, -5.708, 7.028]]}}, {"contact_thickness": "5 planes", "contact_strains": [0.0318, -0.0324], "area_A2": 84.3, "weight": 0.5, "values": {"electron_barrier_eV": 0.54, "hole_barrier_eV": 0.998, "work_function_of_slab_underside_eV": 4.689, "vacuum_level_change_on_adding_sheet_eV": 0.058, "rigid_work_of_separation_J_per_m2": 5.856, "spacing_between_outer_planes_A": 1.931}, "largest_force_eV_per_A": 0.025, "structure_from_learned_potential": {"cell_A": [[-8.056, 0.0, 0.0], [2.014, -10.465, 0.0], [0.0, 0.0, 33.387]], "symbols": ["Se", "In", "Se", "In", "Se", "Se", "In", "Se", "In", "Se", "Se", "In", "Se", "In", "Se", "Se", "In", "Se", "In", "Se", "Se", "In", "Se", "In", "Se", "Se", "In", "Se", "In", "Se", "Nb", "Nb", "Nb", "Nb", "Nb", "Nb", "Nb", "Nb", "Nb", "Nb", "Nb", "Nb", "Nb", "Nb", "Nb", "Nb", "Nb", "Nb", "Nb", "Nb", "Nb", "Nb", "Nb", "Nb", "Nb", "Nb", "Nb", "Nb", "Nb", "Nb", "Nb", "Nb", "Nb", "Nb", "Nb", "Nb", "Nb", "Nb", "Nb", "Nb", "Nb", "Nb", "Nb", "Nb", "Nb", "Nb", "Nb", "Nb", "Nb", "Nb", "Nb", "Nb", "Nb", "Nb", "Nb"], "positions_A": [[-6.553, -16.909, 26.287], [-6.578, -14.557, 25.1], [-6.597, -14.534, 22.565], [-4.685, -15.843, 20.93], [-7.364, -17.3, 18.242], [-8.615, -13.454, 26.359], [-8.588, -11.115, 25.148], [-8.558, -11.167, 22.612], [-6.429, -12.161, 20.996], [-8.031, -13.133, 18.221], [-2.557, -16.946, 26.322], [-2.577, -14.606, 25.111], [-2.636, -14.686, 22.578], [-0.551, -15.657, 20.878], [-2.716, -16.623, 18.28], [-4.566, -13.437, 26.387], [-4.528, -11.096, 25.189], [-4.431, -11.056, 22.66], [-2.52, -12.358, 20.99], [-4.558, -13.67, 18.282], [-6.573, -9.937, 26.371], [-6.57, -7.647, 25.06], [-6.578, -7.716, 22.523], [-4.49, -8.808, 20.887], [-6.821, -9.326, 18.208], [-2.51, -9.896, 26.383], [-2.541, -7.604, 25.075], [-2.538, -7.538, 22.541], [-0.607, -8.865, 20.969], [-2.323, -10.472, 18.171], [-5.449, -1.809, 16.357], [-2.724, -0.967, 16.39], [0.051, -0.112, 16.166], [-5.67, -4.724, 16.367], [-3.031, -3.894, 16.204], [-0.187, -2.87, 16.359], [-5.863, -7.635, 16.378], [-3.099, -6.666, 16.356], [-0.247, -5.658, 16.216], [-3.374, -9.404, 16.153], [-0.553, -8.577, 16.429], [-6.774, -0.951, 13.97], [-4.028, 0.0, 13.97], [0.732, -9.513, 13.97], [-6.957, -3.805, 13.97], [-4.211, -2.854, 13.97], [-1.465, -1.903, 13.97], [0.915, -6.659, 13.97], [-4.394, -5.708, 13.97], [-1.648, -4.757, 13.97], [-4.577, -8.562, 13.97], [-1.831, -7.611, 13.97], [0.0, 0.0, 11.602], [-3.296, -9.513, 11.602], [-0.549, -8.562, 11.602], [-0.183, -2.854, 11.602], [-5.492, -1.903, 11.602], [-2.746, -0.951, 11.602], [-0.366, -5.708, 11.602], [-5.676, -4.757, 11.602], [-2.929, -3.805, 11.602], [-5.859, -7.611, 11.602], [-3.112, -6.659, 11.602], [0.732, -9.513, 9.241], [-4.577, -8.562, 9.241], [-1.831, -7.611, 9.241], [-1.465, -1.903, 9.241], [-6.774, -0.951, 9.241], [-4.028, 0.0, 9.241], [-1.648, -4.757, 9.241], [-6.957, -3.805, 9.241], [-4.211, -2.854, 9.241], [0.915, -6.659, 9.241], [-4.394, -5.708, 9.241], [-0.549, -8.562, 7.0], [-5.859, -7.611, 7.0], [-3.112, -6.659, 7.0], [-2.746, -0.951, 7.0], [0.0, 0.0, 7.0], [-3.296, -9.513, 7.0], [-2.929, -3.805, 7.0], [-0.183, -2.854, 7.0], [-5.492, -1.903, 7.0], [-0.366, -5.708, 7.0], [-5.676, -4.757, 7.0]]}, "structure_after_dft": {"cell_A": [[-8.056, 0.0, 0.0], [2.014, -10.465, 0.0], [0.0, 0.0, 33.387]], "symbols": ["Se", "In", "Se", "In", "Se", "Se", "In", "Se", "In", "Se", "Se", "In", "Se", "In", "Se", "Se", "In", "Se", "In", "Se", "Se", "In", "Se", "In", "Se", "Se", "In", "Se", "In", "Se", "Nb", "Nb", "Nb", "Nb", "Nb", "Nb", "Nb", "Nb", "Nb", "Nb", "Nb", "Nb", "Nb", "Nb", "Nb", "Nb", "Nb", "Nb", "Nb", "Nb", "Nb", "Nb", "Nb", "Nb", "Nb", "Nb", "Nb", "Nb", "Nb", "Nb", "Nb", "Nb", "Nb", "Nb", "Nb", "Nb", "Nb", "Nb", "Nb", "Nb", "Nb", "Nb", "Nb", "Nb", "Nb", "Nb", "Nb", "Nb", "Nb", "Nb", "Nb", "Nb", "Nb", "Nb", "Nb"], "positions_A": [[-6.55, -16.906, 26.248], [-6.576, -14.559, 25.054], [-6.647, -14.482, 22.53], [-4.75, -15.82, 20.914], [-7.456, -17.283, 18.214], [-8.612, -13.46, 26.328], [-8.583, -11.112, 25.138], [-8.553, -11.13, 22.61], [-6.422, -12.09, 20.963], [-7.946, -13.194, 18.206], [-2.55, -16.943, 26.314], [-2.58, -14.607, 25.098], [-2.7, -14.662, 22.575], [-0.624, -15.629, 20.895], [-2.836, -16.746, 18.28], [-4.577, -13.437, 26.362], [-4.524, -11.096, 25.171], [-4.424, -11.045, 22.653], [-2.501, -12.334, 21.001], [-4.494, -13.648, 18.285], [-6.566, -9.933, 26.353], [-6.555, -7.642, 25.041], [-6.559, -7.688, 22.513], [-4.494, -8.817, 20.841], [-6.961, -9.412, 18.132], [-2.508, -9.894, 26.369], [-2.544, -7.607, 25.054], [-2.564, -7.52, 22.529], [-0.601, -8.817, 21.004], [-2.339, -10.55, 18.143], [-5.412, -1.835, 16.345], [-2.67, -0.972, 16.358], [0.075, -0.109, 16.141], [-5.678, -4.743, 16.357], [-3.039, -3.828, 16.184], [-0.14, -2.875, 16.321], [-5.932, -7.653, 16.341], [-3.157, -6.645, 16.315], [-0.27, -5.695, 16.213], [-3.355, -9.401, 16.152], [-0.609, -8.544, 16.34], [-6.774, -0.951, 13.938], [-4.028, 0.0, 13.938], [0.732, -9.513, 13.938], [-6.957, -3.805, 13.938], [-4.211, -2.854, 13.938], [-1.465, -1.903, 13.938], [0.915, -6.659, 13.938], [-4.394, -5.708, 13.938], [-1.648, -4.757, 13.938], [-4.577, -8.562, 13.938], [-1.831, -7.611, 13.938], [0.0, 0.0, 11.632], [-3.296, -9.513, 11.632], [-0.549, -8.562, 11.632], [-0.183, -2.854, 11.632], [-5.492, -1.903, 11.632], [-2.746, -0.951, 11.632], [-0.366, -5.708, 11.632], [-5.676, -4.757, 11.632], [-2.929, -3.805, 11.632], [-5.859, -7.611, 11.632], [-3.112, -6.659, 11.632], [0.732, -9.513, 9.274], [-4.577, -8.562, 9.274], [-1.831, -7.611, 9.274], [-1.465, -1.903, 9.274], [-6.774, -0.951, 9.274], [-4.028, 0.0, 9.274], [-1.648, -4.757, 9.274], [-6.957, -3.805, 9.274], [-4.211, -2.854, 9.274], [0.915, -6.659, 9.274], [-4.394, -5.708, 9.274], [-0.549, -8.562, 7.046], [-5.859, -7.611, 7.046], [-3.112, -6.659, 7.046], [-2.746, -0.951, 7.046], [0.0, 0.0, 7.046], [-3.296, -9.513, 7.046], [-2.929, -3.805, 7.046], [-0.183, -2.854, 7.046], [-5.492, -1.903, 7.046], [-0.366, -5.708, 7.046], [-5.676, -4.757, 7.046]]}}], "notes_on_the_results": {"notes": ["the sheet is polar, so its ionisation energy and affinity are those of the side that faces the contact; on the free sheet's far side the vacuum level differs from that side's by −1.36 eV, in r²SCAN", "a bond in the sheet has changed by over 10%, so the barriers only say where the free sheet's edges would lie"]}, "run_times": ["starting structure from the learned potential PET-MAD, 2 runs (74 to 85 atoms): 92 to 101 s each on 16 vCPUs (AMD EPYC).", "r²SCAN+rVV10 relaxation in our DFT code, 2 runs (74 to 85 atoms): 341 to 727 s each on 16 vCPUs (AMD EPYC).", "r²SCAN+rVV10 single point in our DFT code, 2 runs (74 to 85 atoms): 132 to 176 s each on 60 vCPUs (AMD EPYC, Intel Xeon).", "r²SCAN+rVV10 single points on the whole and its two parts in our DFT code, 2 runs (74 to 85 atoms): 319 to 418 s each on 16 vCPUs (Intel Xeon)."]}